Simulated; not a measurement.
{"formula": "HoAgTe2", "space_group": "P-42_1m", "property": "Seebeck coefficient against doping and temperature", "of": {"carriers": "electrons"}, "method": {"name": "Boltzmann equation at a constant relaxation time, on r²SCAN's bands with spin–orbit coupling and without rVV10", "program": "VASP 6.6.1 and BoltzTraP2 26.3.1", "known_error": "In our only tests with gaps over 1 eV in r²SCAN, on three oxides and TiCoSb, whose gaps reach 2.2 eV, it fell short of all 14 measured coefficients, typically by a third."}, "notes": ["The bands are VASP's, with its own PAW files, since our DFT code can't give spin–orbit coupling with the PAW files that we made to hold 4f in the core. So their gap without the coupling can differ from the ground state's.", "BoltzTraP2 interpolated the bands from 176 k-points that symmetry leaves distinct, and misses further points near the edges by about 2 meV.", "Each mass is that of one parabolic band with as many electrons and the same conductivity or Seebeck coefficient. Those are of the electrons alone, and count the undoped crystal's own among them.", "The values without an axis are for grains of all orientations side by side.", "While one sign of carrier conducts, the coefficient depends on how the relaxation time changes with energy, and not on its length. The second set of values has scattering in proportion to the density of states, which in doped crystals missed measurements by more, nearly always falling short, and sometimes had the wrong sign.", "Doping only moves the Fermi level in the static crystal's bands, which is crude at 10²¹ per cm³. Phonon drag and polarons are left out, and whether the crystal can be so doped or so heated isn't calculated.", "The remaining notes are on the crystal's structure and ground state.", "Ho is calculated as trivalent, with its 4f electrons held in the core, so their moment and levels are left out. Its PAW file is pslibrary's, regenerated with an added f projector that was set by agreement with VASP.", "r²SCAN+rVV10 puts Cu's and Ag's filled d levels too high, so such a compound's gap is typically 0.6 to 1.1 eV too narrow, and can close.", "The ground state's values with spin–orbit coupling are our DFT code's without it, plus the changes that VASP finds in r²SCAN, since our DFT code can't add it with our PAW files that hold 4f electrons in the core."], "caution": "Some of these results are doubtful; see the notes after them.", "structure": {"cell": {"a": 7.072, "c": 4.604}, "sites": [["Ag", "2a", 0, 0, 0], ["Ho", "2c", 0, 0.5, 0.1961], ["Te", "4e", 0.2028, 0.7028, 0.7096]], "relaxed_in": "r²SCAN+rVV10", "starting_structure": "a calculated one from the Materials Project"}, "values": {"net_doping_per_cm3": [1e+18, 1e+19, 1e+20, 1e+21], "seebeck_coefficient_microvolt_per_K": {"300 K": [-465, -275, -131, -47], "600 K": [-597, -401, -221, -93], "900 K": [-628, -474, -284, -130]}, "seebeck_coefficient_with_scattering_by_density_of_states_microvolt_per_K": {"300 K": [-375, -185, -66, 1], "600 K": [-503, -309, -145, -24], "900 K": [-502, -380, -197, -50]}, "seebeck_coefficient_by_axis_microvolt_per_K": {"a": {"300 K": [-461, -271, -125, -55], "600 K": [-590, -394, -216, -105], "900 K": [-597, -475, -287, -144]}, "c": {"300 K": [-468, -278, -136, -42], "600 K": [-602, -406, -225, -86], "900 K": [-647, -473, -282, -121]}}, "conductivity_over_relaxation_time_1e18_per_ohm_m_s": {"300 K": [0.057, 0.54, 4.3, 42], "600 K": [0.045, 0.45, 4.2, 41], "900 K": [0.044, 0.42, 4.1, 39]}, "conductivity_over_relaxation_time_by_axis_1e18_per_ohm_m_s": {"a": {"300 K": [0.035, 0.33, 2.6, 23], "600 K": [0.026, 0.26, 2.4, 23], "900 K": [0.026, 0.24, 2.3, 23]}, "c": {"300 K": [0.1, 0.96, 7.7, 79], "600 K": [0.083, 0.82, 7.9, 76], "900 K": [0.081, 0.78, 7.7, 70]}}, "undoped_seebeck_coefficient_microvolt_per_K": {"600 K": 127, "900 K": 64}, "undoped_seebeck_coefficient_with_scattering_by_density_of_states_microvolt_per_K": {"600 K": 455, "900 K": 270}, "undoped_seebeck_coefficient_by_axis_microvolt_per_K": {"a": {"600 K": 414, "900 K": 282}, "c": {"600 K": -245, "900 K": -204}}, "undoped_conductivity_over_relaxation_time_1e18_per_ohm_m_s": {"600 K": 0.00025, "900 K": 0.014}, "undoped_conductivity_over_relaxation_time_by_axis_1e18_per_ohm_m_s": {"a": {"600 K": 0.00022, "900 K": 0.012}, "c": {"600 K": 0.00033, "900 K": 0.019}}, "undoped_carriers_of_each_sign_per_cm3": {"600 K": 2400000000000000.0, "900 K": 1.5e+17}, "fermi_level_above_the_conduction_band_bottom_eV": {"300 K": [-0.07, -0.01, 0.07, 0.3], "600 K": [-0.22, -0.1, 0.04, 0.28], "900 K": [-0.39, -0.21, -0.02, 0.25]}, "conductivity_mass_in_electron_masses": {"300 K": [0.5, 0.52, 0.66, 0.68], "600 K": [0.63, 0.63, 0.67, 0.7], "900 K": [0.67, 0.67, 0.69, 0.73]}, "seebeck_mass_in_electron_masses": {"300 K": [0.8, 0.83, 1.1, 1.6], "600 K": [1.1, 1.1, 1.2, 1.6], "900 K": [1.3, 1.3, 1.4, 1.7]}, "highest_power_factor_over_relaxation_time_1e10_W_per_m_K2_s": {"300 K": 9.2, "600 K": 35, "900 K": 65}, "doping_at_that_power_factor_per_cm3": {"300 K": 1e+21, "600 K": 1e+21, "900 K": 1e+21}, "seebeck_coefficient_at_that_power_factor_microvolt_per_K": {"300 K": -47, "600 K": -93, "900 K": -130}, "with_a_coefficient_of_at_least_100_microvolt_per_K": {"highest_power_factor_over_relaxation_time_1e10_W_per_m_K2_s": {"300 K": 8.5, "600 K": 33}, "doping_at_that_power_factor_per_cm3": {"300 K": 2e+20, "600 K": 8e+20}, "seebeck_coefficient_at_that_power_factor_microvolt_per_K": {"300 K": -101, "600 K": -101}}, "gap_of_these_bands_eV": 1.01}, "ground_state": {"method": "r²SCAN+rVV10", "program": "our DFT code", "energy_above_hull_meV_per_atom": 0, "magnetic_order_without_4f_moments": "none"}, "notes_on_the_results": {"notes": ["The undoped crystal's own electrons and holes change the coefficient by 10 μV/K or more up to 10¹⁸ per cm³ at 900 K, and the second set's often at heavier doping and lower temperature too. Those values hang on the gap, and on giving electrons and holes the same relaxation time. r²SCAN usually makes a gap too narrow. In our DFT code and without spin–orbit coupling, HSE06 gives these bands a gap of 1.42 eV.", "The bands have a gap of 1.01 eV, against a gap of 1.08 eV without spin–orbit coupling. The 4f electrons of Ho are held in the core. That leaves out their moments, which would scatter the carriers, and their levels, which may lie in the gap and trap them.", "Within 0.3 eV of their bottom, the conduction bands have minima at a point near k = (0, 0, 0.05) (2 valleys) and at R (2 valleys, 0.29 eV higher). Here k is in the reciprocal axes of the conventional cell. Valleys with a barrier of under 15 meV between them count as one.", "The undoped values hang on the gap, and the coefficient above all on the assumption that electrons and holes have the same relaxation time. At 600 K they hold only for a perfect crystal, since a real one's defects can outnumber so few carriers. At 300 K the gap is too wide for the sums to give them.", "The highest power factor is sought among the dopings of 10¹⁷ to 10²¹ per cm³ that give the coefficient the carriers' own sign, and leave the Fermi level within 0.5 eV of the gap. At 300, 600 and 900 K it is still rising at one of those limits. At 300 and 600 K its coefficient is under 100 μV/K in size, so the carriers' own conduction of heat would leave a poor thermoelectric.", "The remaining notes are on the crystal's structure and ground state.", "Learned potentials relaxed some other structures of this formula and put them higher, and DFT didn't calculate them, so one may still be lower."]}, "run_times": {"this_property": ["VASP, r²SCAN single point, 2 runs (8 atoms): 58 s (24 k-points, light settings) and 2.0 min (90 k-points) on 4 vCPUs (AMD EPYC).", "VASP, r²SCAN single point with band energies (8 atoms, 48 k-points, bands at 67 k-points): 5.8 min on 4 vCPUs (Intel Xeon).", "VASP, r²SCAN+SOC single point with band energies, 4 runs (8 atoms, 48 k-points): from 6.8 min (bands at 18 k-points) to 20 min (bands at 81 k-points) on 16 vCPUs, summing to 47 min.", "BoltzTraP2, band interpolation and Boltzmann transport (8 atoms, 18 bands, 176 irreducible k-points): 9 s on 4 vCPUs (AMD EPYC).", "BoltzTraP2, band interpolation and search for valleys (8 atoms, 18 bands, 176 irreducible k-points): 8 s on 4 vCPUs (AMD EPYC).", "Together these used 13 vCPU-hours."]}}